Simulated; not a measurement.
{"formula": "La6BiSb2As3", "space_group": "C2/m", "property": "orbital make-up of the electronic states", "method": {"name": "r²SCAN+rVV10, with Löwdin's projections of the states", "program": "our DFT code", "known_error": "In our tests on 61 crystals, our DFT code and VASP agreed within 0.05 eV on a centre and 1 point on a share nine times in ten, but another choice of orbitals often changes a share by 10 to 60% of itself, and typically moves a centre by 0.1 eV, or by 0.3 for an early metal's d and 0.7 for a metal's p."}, "notes": ["Our DFT code projects the states on free atoms' orbitals, made orthogonal by Löwdin's method, and our own script averages over energy, so counts and shares are approximate.", "A shell's centre is the mean energy of the middle 80% of its filled states, over all its element's atoms, and its marks are the means around their 10% and 90% points. Its count includes its share of the bonds, so a formally empty shell has one too.", "Energies are from the Fermi level, and states are counted down to −12 eV, or −17 for La 5d, Bi 6s, Bi 6p, Sb 5s, Sb 5p, As 4s and As 4p. A shell may have gaps between its marks, so its centre is a mean and needn't be a level. Weight in a distant band can pull a mark far out, and the centre too.", "Densities of states are of both spins, and are converged to about 5%, except beside narrow peaks and in dips. Those at the Fermi level are averaged over about 0.1 eV, so beside a steep edge they take in its tail.", "The rest of the states lies in shells that aren't named, such as most elements' outer s, or in no orbital, as between the atoms. Most metals' empty p shells aren't projected on, so their neighbours' counts and shares take in part of that weight.", "The d shell of La is wide enough to take in part of the neighbours' states, so its weight in the filled states and at the Fermi level can be too high.", "The f shell of La is empty in the free atom, so its count is mixed in from other states, and its weight in the filled states and at the Fermi level depends much on the projection.", "These states are calculated without spin–orbit coupling, which would split Bi 6p and Sb 5p."], "structure": {"cell": {"a": 19.654, "b": 4.49, "c": 9.029, "beta": 103.65}, "sites": [["La", "4i", 0.1638, 0, 0.5913], ["La", "4i", 0.1711, 0, 0.076], ["La", "4i", 0.4967, 0, 0.2613], ["Bi", "2a", 0, 0, 0], ["Sb", "4i", 0.3334, 0, 0.6666], ["As", "2c", 0, 0, 0.5], ["As", "4i", 0.3334, 0, 0.1669]], "relaxed_in": "r²SCAN+rVV10", "starting_structure": "a calculated one from the Alexandria database"}, "values": {"filled_shells": {"La 5d": {"electrons_per_atom": 1.9, "centre_eV": null, "lower_mark_eV": null, "upper_mark_eV": -0.9}, "La 4f": {"electrons_per_atom": 0.2, "centre_eV": -1.21, "lower_mark_eV": -3.9, "upper_mark_eV": -0.4}, "Bi 6s": {"electrons_per_atom": 1.6, "centre_eV": -9.98, "lower_mark_eV": -10.3, "upper_mark_eV": -9.7}, "Bi 6p": {"electrons_per_atom": 3.7, "centre_eV": -1.42, "lower_mark_eV": -2.7, "upper_mark_eV": -0.6}, "Sb 5s": {"electrons_per_atom": 1.5, "centre_eV": -8.36, "lower_mark_eV": -8.5, "upper_mark_eV": -8.1}, "Sb 5p": {"electrons_per_atom": 3.8, "centre_eV": -1.53, "lower_mark_eV": -2.7, "upper_mark_eV": -0.7}, "As 4s": {"electrons_per_atom": 1.5, "centre_eV": -9.83, "lower_mark_eV": -10.0, "upper_mark_eV": -9.6}, "As 4p": {"electrons_per_atom": 3.9, "centre_eV": -1.88, "lower_mark_eV": -2.8, "upper_mark_eV": -1.0}}, "states_at_the_fermi_level_per_eV_per_atom": 0.069, "mean_states_per_eV_per_atom_in_ranges_from_the_fermi_level": {"−1.5 to 0 eV": 0.77, "−0.3 to 0 eV": 0.092, "0 to 0.3 eV": 0.074, "0 to 1.5 eV": 0.3}, "shares_at_the_fermi_level_percent": {"La 5d": 46, "Sb 5p": 16, "As 4p": 13, "Bi 6p": 12, "La 4f": 11, "the rest": 2}, "states_at_the_fermi_level_per_eV_per_atom_of_its_element": {"La 5d": 0.064, "La 4f": 0.015, "Bi 6s": 0.0, "Bi 6p": 0.1, "Sb 5s": 0.0, "Sb 5p": 0.065, "As 4s": 0.0, "As 4p": 0.037}}, "ground_state": {"method": "r²SCAN+rVV10", "program": "our DFT code", "energy_above_hull_meV_per_atom": 19, "magnetic_order": "none"}, "notes_on_the_results": {"notes": ["Part of La 5d lies far down, among the s bands, which pull its lower mark down to −7.6 eV, and can pull its centre too, which comes out at −2.11 eV, so neither is given as a value.", "Within 1.5 eV of the Fermi level the density of states, per eV and atom and averaged over about 0.1 eV, is highest (1.64) at the lower end of that range. Within 1.5 eV of the Fermi level it is lowest (0.056) at +0.05 eV.", "The remaining notes are on the crystal's structure and ground state.", "Spin–orbit coupling takes the ground state's density of states at the Fermi level from 0.07 to 0.10 per eV per atom."]}, "run_times": {"this_property": ["Our DFT code, r²SCAN+rVV10 single point with density of states (12 atoms, 256 k-points, 1,800-point k-mesh for the density of states): 2.1 min on 16 vCPUs (AMD EPYC)."]}}